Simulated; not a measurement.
{"formula": "La2FePt3As4", "space_group": "P-4m2", "property": "Bader charges", "method": {"name": "r²SCAN, with Bader's analysis of the density", "program": "our DFT code", "known_error": "In our tests on over 100 crystals, our DFT code's and VASP's mean charges of an element differed by 0.01 e in the median, and by about 0.3 e at most, in perchlorates, where our DFT code's match a calculation with all the electrons."}, "notes": ["Sites are numbered by element in the order of the structure's list, and are given only where an element's atoms differ by 0.05 e or more.", "A Bader charge is not an oxidation state: in a salt it's usually smaller, and in an alloy it also counts how the atoms share the space.", "Our own script averages the atoms' charges, and gives any maximum of the density on a bond between two like atoms of a non-metal or metalloid to those atoms.", "Electrons between the atoms, as in an electride, count as an atom's unless the density has a maximum there.", "The values leave out spin–orbit coupling.", "The remaining notes are on the crystal's structure and ground state.", "r²SCAN puts the magnetic metals Cr, Fe and Co too low in energy beside many of their compounds, so one that has been made can seem unstable, most of all where that element is among its competing phases.", "r²SCAN can give a metal moments that are too large, or that the real one lacks, and can choose the wrong order."], "caution": "The crystal's structure or ground state is in some doubt; see the notes after the results.", "structure": {"cell": {"a": 4.43, "c": 9.946}, "sites": [["La", "2g", 0, 0.5, 0.2515], ["Fe", "1a", 0, 0, 0], ["Pt", "1b", 0.5, 0.5, 0], ["Pt", "2g", 0, 0.5, 0.6196], ["As", "1c", 0.5, 0.5, 0.5], ["As", "1d", 0, 0, 0.5], ["As", "2g", 0, 0.5, 0.8728]], "relaxed_in": "r²SCAN", "starting_structure": "a calculated one from the Alexandria database"}, "values": {"mean_charges_e": {"La": 1.64, "Fe": 0.39, "Pt": -0.85, "As": -0.28}, "charges_of_unlike_sites_e": {"As1": -0.05, "As2": -0.04, "As3": -0.51}, "mean_basin_volumes_Å3": {"La": 21.3, "Fe": 14.0, "Pt": 21.7, "As": 18.4}}, "ground_state": {"method": "r²SCAN", "program": "our DFT code", "energy_above_hull_meV_per_atom": 122, "magnetic_order": "antiferromagnetic"}, "notes_on_the_results": {"notes": ["The remaining notes are on the crystal's structure and ground state.", "In its magnetic order, a distortion shifts atoms by up to 0.05 Å, which is averaged out in the structure that is given."]}, "run_times": {"this_property": ["Our DFT code, r²SCAN single point with Bader charges (40 atoms, 288 k-points, spin-polarised): 6.4 min on 16 vCPUs (AMD EPYC)."]}}